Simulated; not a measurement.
{"formula": "AcV3(BO3)4", "space_group": "R3", "property": "effective masses", "method": {"name": "r²SCAN+U without spin–orbit coupling or phonons, as the bare bands' conductivity masses, averaged over each edge's carriers at 300 K", "program": "The DFT code and BoltzTraP2 26.3.1"}, "notes": ["A carrier's mass is the harmonic mean over directions.", "The distance to the next band is the least at one k-point, among the states within 0.1 eV of the edge.", "A density-of-states mass is that of one band with both spins which would hold as many carriers.", "Spin–orbit coupling on its heavy atoms can change the masses markedly.", "The moments are held in their order, which a real crystal may have lost at 300 K. Another order, even of nearly the same energy, can halve or double a heavy mass.", "Values are capped at 50 mₑ. A heavier mass is only rough, and the interpolation's noise can make it far too light.", "These masses can depend strongly on the U, and with the same U two codes differed by a quarter in one of our tests. Real carriers in such a crystal may hop as small polarons, which are left out.", "Coordinates of k are in the reciprocal axes of the conventional cell.", "The remaining notes are on the crystal's structure and ground state.", "In our tests on oxides, the gap in r²SCAN with a U missed measured ones by 0.5 eV on average, and was about as often too wide as too narrow.", "r²SCAN+U can choose the wrong magnetic order, or give one to a crystal that really has none.", "With a U, an order of the d orbitals can distort a crystal far more than it really does."], "caution": "Some of these results are doubtful; see the notes after them.", "values": {"electron_mass_mₑ": "over 50", "electron_masses_by_direction_mₑ": {"in the ab plane": "over 50", "along c": "over 50"}, "electron_density_of_states_mass_mₑ": 20, "effective_density_of_conduction_states_at_300_K_per_cm3": 2.3e+21, "conduction_bottom_at": "zone-boundary point k = (0, 1, 0.5)", "distance_to_the_next_conduction_band_of_its_spin_eV": 0.0, "distance_to_the_conduction_bottom_of_the_other_spin_eV": 1.18, "hole_mass_mₑ": 15, "hole_masses_by_direction_mₑ": {"in the ab plane": 18, "along c": 11}, "hole_density_of_states_mass_mₑ": 13, "effective_density_of_valence_states_at_300_K_per_cm3": 1.1e+21, "valence_top_at": "near k = (0, 0, 0.75)", "distance_to_the_next_valence_band_of_its_spin_eV": 0.03, "distance_to_the_valence_top_of_the_other_spin_eV": 1.51}, "structure": {"cell": {"a": 9.679, "c": 7.77}, "sites": [["Ac", "3a", 0, 0, 0], ["V", "9b", 0.0074, 0.559, 0.0244], ["B", "3a", 0, 0, 0.5143], ["B", "9b", 0.1107, 0.3381, 0.8522], ["O", "9b", 0.0105, 0.5895, 0.5333], ["O", "9b", 0.0262, 0.2101, 0.205], ["O", "9b", 0.1327, 0.4354, 0.4866], ["O", "9b", 0.1447, 0.1424, 0.5173]], "relaxed_in": "r²SCAN+U (U = 1 eV on V)", "starting_structure": "a calculated one from the Alexandria database"}, "ground_state": {"method": "r²SCAN+U", "program": "dft", "energy_above_hull_meV_per_atom": 28, "magnetic_order": "ferromagnetic"}, "notes_on_the_results": {"notes": ["Electrons, whose edge lies at the zone-boundary point k = (0, 1, 0.5): 56 mₑ in the ab plane and 69 along c, with a harmonic mean of 59. Their density-of-states mass, that of one band with both spins which would hold as many carriers as all their valleys do, is 20.4 mₑ. At the edge's own wavevector, the next band of its spin lies 0.14 eV higher. Among the states within 0.1 eV of the edge, that vertical distance falls to zero. The other spin's edge lies about 1.18 eV higher.", "HSE06 puts the valence top at zone-boundary point k = (0.5, 0.5, 0), so the holes' masses may differ from these.", "The gap of these bands, 1.50 eV, is well under HSE06's, 3.01, but HSE06 can overstate the gaps of such compounds, so either may be the nearer.", "The remaining notes are on the crystal's structure and ground state.", "The crystal's relaxation began in space group R32 with 20 atoms in the primitive cell, and didn't keep that symmetry."], "on_the_method": {"known_error": "We have no test on magnets or on bands as narrow as its electrons' and holes', whose masses depend strongly on the functional and the U, and whose real carriers often hop as small polarons."}}, "run_times": {"this_property": ["r²SCAN+U single point with band energies, 4 runs (20 atoms, 256 k-points, spin-polarised): from 1.7 min (bands at 60 k-points) to 4.2 min (bands at 320 k-points) on 16 vCPUs (Intel Xeon), summing to 14 min.", "BoltzTraP2, band interpolation and Boltzmann transport (20 atoms, 9 bands, 314 irreducible k-points): 8 s on 4 vCPUs (AMD EPYC).", "Together these used 3.7 vCPU-hours."]}}